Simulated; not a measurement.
{"formula": "Bi3B5O12", "space_group": "Pnma", "property": "point defect", "of": {"defect": "Si on B's site", "site": ["B", "4c", 0.2043, 0.25, 0.9888]}, "method": {"name": "r²SCAN+rVV10 supercell at one k-point, searched from several starting structures in PBEsol, corrected for its size, and set against HSE06's band edges", "program": "VASP 6.6.1, with our DFT code for the band edges and the permittivity, and pydefect 0.10.1 for the correction"}, "notes": ["The remaining notes are on the crystal's structure and ground state.", "Without spin–orbit coupling, a wide gap in r²SCAN+rVV10 of an oxide of Bi is typically within about 10% of the measured edge of absorption.", "With spin–orbit coupling a gap in r²SCAN+rVV10 is usually too narrow, so it needn't be nearer the real one than the gap without."], "caution": "Some of these results are doubtful; see the notes after them.", "values": {"host_band_gap_eV": 4.7, "stable_charges": [1, 0, -1], "transition_levels": [{"charges": "+1/0", "above_valence_band_eV": 3.7, "below_conduction_band_eV": 1.0, "kind": "electron localised at the defect"}, {"charges": "0/-1", "above_valence_band_eV": null, "below_conduction_band_eV": null}], "formation_energy_with_fermi_level_at_valence_band_top_eV": {"+1": -2.02, "0": 1.68, "-1": 5.82}, "formation_energy_with_fermi_level_in_mid_gap_eV": 0.32, "growth_for_these_energies": {"favours_the_defect": "most", "chemical_potentials_from_elements_at_0_K_eV": {"Si": -4.7, "B": -3.2}, "in_equilibrium_with": ["the phases into which the crystal would decompose, in its place", "elemental Bi", "solid BiB₃O₆ from the Materials Project", "solid Bi₄B₆O₁₅ from the Materials Project", "solid Bi₄Si₃O₁₂ from the Materials Project"]}, "unpaired_electrons": {"+1": 0, "0": 1, "-1": 0}, "capture_of_a_carrier": {"charge_before": 0, "captures": "hole", "zero_phonon_line_eV": 3.7, "relaxation_energy_eV": 1.57, "mean_phonon_energy_meV": 52, "huang_rhys_factor": 30.4, "classical_barrier_to_nonradiative_capture_eV": 0.73, "emission_peak_if_radiative_eV": 2.13, "emission_width_at_300_K_eV": 0.77}}, "structure": {"cell": {"a": 6.524, "b": 7.714, "c": 18.446}, "sites": [["Bi", "4c", 0.0374, 0.25, 0.1857], ["Bi", "8d", 0.0136, 0.5149, 0.5968], ["B", "4c", 0.2043, 0.25, 0.9888], ["B", "4c", 0.3315, 0.25, 0.4812], ["B", "4c", 0.4352, 0.25, 0.6109], ["B", "8d", 0.1285, 0.5954, 0.2313], ["O", "4c", 0.0291, 0.25, 0.0405], ["O", "4c", 0.1378, 0.25, 0.9141], ["O", "4c", 0.1849, 0.25, 0.4265], ["O", "4c", 0.276, 0.25, 0.5532], ["O", "4c", 0.3399, 0.25, 0.1476], ["O", "4c", 0.3789, 0.25, 0.7692], ["O", "8d", 0.1126, 0.5932, 0.1569], ["O", "8d", 0.1488, 0.057, 0.2666], ["O", "8d", 0.1739, 0.5914, 0.5011]], "relaxed_in": "r²SCAN+rVV10", "starting_structure": "a calculated one from the Materials Project"}, "ground_state": {"method": "r²SCAN+rVV10", "program": "our DFT code", "energy_above_hull_meV_per_atom": 16, "magnetic_order": "none"}, "notes_on_the_results": {"notes": ["Charges from +1 to −1 were calculated, in a supercell of 160 atoms whose images lie 10.1 Å apart. There, at one mean-value k-point, away from Γ, VASP relaxed eleven defect structures with PBEsol, and then, with r²SCAN+rVV10, the best at each charge that the defect held. A relaxation stops, often at its first step in the second functional, once it is predicted to gain under 4 meV more in the first or 8 meV in the second, and that gain is counted. One that runs out of steps may have up to 50 meV left. The size correction (after Kumagai and Oba) uses a static permittivity of 9.3 to 16.3 by axis. Of two sites it is on the one that is lowest at a charge of +1, by 0.91 eV in PBEsol. Its other charges were started only there, and on another site its levels may differ. Of the four sites that B has, only three were calculated.", "Aligned by the mean electrostatic potential, HSE06's valence-band top lies 0.57 eV below r²SCAN+rVV10's, and its conduction-band bottom 0.31 eV above r²SCAN+rVV10's, whose gap is 3.82 eV with the supercell's settings. These values leave out spin–orbit coupling, which narrows the ground state's gap by 0.42 eV. Unless it is said below, a deep level stays put while those edges move, so its depth changes by that edge's shift.", "At the level (+1/0) the electron is localised on a single Bi (one with 3 O neighbours). Its energy is taken from the orbital that it fills, in the distorted cell with that orbital empty, since r²SCAN would spread it out, and moves with the conduction-band bottom from r²SCAN to HSE06. The level (0/−1) isn't settled, since if the localised electron comes out too deep, it comes out too near the conduction band. The crossing (+1/−1) doesn't depend on that, and lies 3.92 eV above the valence-band top.", "At a charge of +1, it has 4 O at 1.61 Å, where B had 4 O at 1.44 to 1.49 Å. At a charge of −1, it has 4 O at 1.59 to 1.65 Å, where B had 4 O at 1.44 to 1.49 Å, and one Bi atom has moved 1.0 Å away from the defect's site. At a charge of 0 the defect has the localised electron. 70% of its orbital is on one Bi. The Bi's 3 bonds to O, of 2.13 to 2.24 Å, lengthen by between 0.06 and 0.58 Å. The Bi moves 0.36 Å relative to those neighbours.", "These energies put the crystal 16 meV per atom above its competing phases of other formulas, which is within the functional's error, so it is taken as level with them, which narrows the chemical potentials' range or fixes them.", "At a charge of 0 the defect can capture a hole from the valence-band top, which frees 3.70 eV. The atoms then move, by 6.2 amu^½ Å in mass-weighted distance, and give 1.57 eV to phonons, so the emission peaks at 2.13 eV. Of that relaxation, 0.24 eV is the correction for the cell's size, mostly for the ions' polarisation beyond it. The motion and its forces are only those within the cell. By the forces that set off that motion, the phonons' mean energy is 52 meV, and so the Huang–Rhys factor is 30. That makes the band 0.67 eV wide at half its height in the cold, and 0.77 eV at 300 K. The two states' parabolas cross 0.73 eV up, which is the classical barrier to capture without light. Any error in HSE06's gap passes into these energies. Stiff modes rule the phonons' mean energy, so the Huang–Rhys factor is a lower bound. The hole is taken from its band's edge, though by this method it first traps itself in this crystal, by 0.62 eV, which would lower the zero-phonon line by as much. In our tests in GaN, this method's emission peaks were 0.15 to 0.9 eV too low.", "It didn't settle on every site, so a lower one may have been missed. At a charge of −1 the extra electrons spread widely from each of the search's usual starting structures that settled in PBEsol, whose conduction band lies too low. So three distorted starting structures were relaxed again at a k-point where that band lies 0.27 eV higher. The lowest structure that kept those electrons localised was relaxed in r²SCAN+rVV10 at the usual k-point, and kept them there too.", "By this method an electron also traps itself in the perfect crystal, by 0.66 eV, so no more than the rest of its depth binds it to the defect.", "These numbers aren't settled, and are only for information. Counted from the valence-band top, the runs put the level (0/−1) at 4.14 eV.", "O₂ is taken as no richer than at 1000 K and 1 bar, and all else is at 0 K. With the Fermi level less than 2.02 eV above the valence-band top its energy is below zero, so it would form until it had pushed the Fermi level back.", "The charge 0 is stable by only 0.22 eV, which is within this method's error, so it may not be stable at all. Only the nearest neighbours are listed, so longer bonds may be left out. In such a compound of Bi, HSE06's gap may be too wide as well as too narrow, and the levels' depths err with it. The edges' error also passes into the formation energies of charged states, and of those with a shallow or localised carrier.", "The remaining notes are on the crystal's structure and ground state.", "The ground state's band edges weren't searched for again with spin–orbit coupling, so its gap with that may be too wide."], "on_the_method": {"known_error": "Twenty donors' levels were 0.15 eV from measured ones on average, but the seven deeper than 0.1 eV were 0.4 off and the worst 1.4; formation energies were 0.5 eV off for Schottky and Frenkel pairs, nearly all in halides, and a like calculation of neutral oxygen vacancies was 0.8 eV off."}}, "run_times": {"this_property": ["Our DFT code, r²SCAN single point, 2 runs (80 atoms): 17 s (12 k-points) and 36 s (48 k-points) on 16 vCPUs (AMD EPYC).", "Our DFT code, r²SCAN single point with band energies, 3 runs (80 atoms, 12 k-points): from 23 s (bands at 7 k-points) to 51 s (bands at 22 k-points) on 16 vCPUs, summing to 1.7 min.", "Our DFT code, HSE06 single point with band energies (80 atoms, 9 k-points, bands at 5 k-points): 8.7 min on 32 vCPUs (AMD EPYC).", "Our DFT code, r²SCAN single point with band energies (80 atoms, 30 k-points, bands at 4 k-points): 28 s on 16 vCPUs (Intel Xeon Platinum 8375C).", "Our DFT code, r²SCAN DFPT Γ-point phonons, permittivity and Born charges with their ground state (80 atoms, 12 k-points, further k-points of its own for the field's response): 4.8 min on 16 vCPUs (AMD EPYC).", "pydefect, finite-size charge corrections, 20 runs: 2 to 15 s each on 4 vCPUs, summing to 1.7 min.", "Its runs, timed or not, include those on the perfect crystal, and any on an element, but not those behind its hull of competing phases."]}}